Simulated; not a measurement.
{"film": "amorphous InGaZnO₄", "defect": "a proton", "series": "Protons in whole cells of amorphous In–Ga–Zn oxides, from film to film", "method": "Plane-wave PAW DFT in our DFT code, at the one k-point (¼, ¼, ¼) and at the film's own fixed lattice. r²SCAN found the structures, with the middle of a smooth cutoff at 330 eV in the searches and then at 540 eV. HSE06, DD-PBE0 and HISS are single points at those structures, at 510 eV. DD-PBE0 has 1/ε∞ = 0.276 of exact exchange, by the film's calculated ε∞, and HISS is a double range-separated hybrid. An even number of electrons was relaxed without spin, and then tested for a lower magnetic state in r²SCAN, but not in the hybrids. \"HSE06, relaxed\" has each structure converged again in HSE06. The search alone was at the k-point (½, ½, ½). A site is named by the metals about its O in the perfect film. The proton was relaxed from three starts on every O, and from more on the lower ones, with no anneal of the film. The hydride was relaxed in holes throughout the cell, and again about the lowest. A minimum or a hop wasn't kept if its atoms that move over 0.5 Å are 20 or more, and form a chain across the cell, and so join their own images. A glass can relax for good when it's disturbed. So at low or limiting minima the defect was undone and the film relaxed, and any gain of over 0.05 eV was added back there, and at each minimum that is nearer to that film than to the first. That test can miss a gain, so a low site may still owe some of its depth to one. It can also find a gain that a form hadn't taken, which puts that form too high. At −1, H was also searched throughout the cell as a hydroxyl beside two electrons that metals trap, mostly by drawing two metals together as the O between them made way. That search was at (¼, ¼, ¼), and passed over any form whose undoing left the glass itself lower. Each such form has its own correction for images. It had no hops, so how fast it arises is unknown. Hops between those minima were then tried in rounds, the likeliest to carry the flow first, by nudged elastic bands or from guessed saddles, and each saddle was converged and relaxed down both sides. It gets the lesser of their gains, and lies no lower than either. A converged elastic band also joins its own ends, at its top, and a low one that failed to was run longer, with twice the images. A band can step over a narrow saddle or a gain, or pass through a minimum or a hop that spans the cell, and so may join its ends too low. The search paired only minima whose O lie within 3.5 Å in the perfect film, and tried at most two hops between two O. But the film can shift two O together, so a last stage also allowed pairs whose O lie further apart, and any hop that was guessed to be low. It tried those that were likely to lower the way across, in up to six rounds. The long-range barrier is the top of the lowest way that was found from a site to its own periodic image, over the cell's lowest site, without the zero-point energy. The diffusivity D is that of one defect in equilibrium on the whole periodic network, as the mean of three axes. The search aims at the lowest way in any direction, so D is often that of one channel, which repeats from cell to cell. Rates are from harmonic transition-state theory with quantum modes and no thermal expansion, times Skodje and Truhlar's tunnelling factor for a parabolic barrier. A prefactor is one saddle's rate divided by exp(−barrier/kT), so it includes the zero-point energy, which the barrier leaves out. Every method's rate has r²SCAN's prefactor, in which any other mode within 15 cm⁻¹ of zero counts as 15. The modes are the whole cell's, at the search's settings. A site's share of the time includes its vibrations' free energy, and a rate from the lowest site counts only for that site's share. Only the sites and saddles that matter most were converged at 540 eV, and have their own hybrids and modes. The rest keep the search's energies, moved as those moved on average, though a hybrid can reorder them by a few tenths of an eV. A linear fit of ours, of the hybrids' energies to interatomic distances, then picked any further minima of charge +1 that a hybrid might put under the lowest, and up to three of those were converged too. One was passed over if it lay in another relaxed film, or if its own or a neighbour's undoing showed a gain in r²SCAN, or by that fit one of over half its depth in a hybrid. No value is the fit's. It also picked saddles to converge, where their assumed heights made a hybrid's way across seem too low or too high. A step's free energy is never taken as lower than that of either end. Where unconverged minima more than halved D in that way, the weightiest were converged too. A missed hop would make D too low, and a missed deeper site too high. A real film also has rarer and deeper sites than one cell, and other defects that trap, so fewer defects should move more slowly there. A formation energy has the Fermi level at the same method's conduction edge, with the atoms at rest, counts O from ½O₂ and H from ½H₂, and has Kumagai and Oba's correction for a charge's images, as the mean over the cell's converged structures at that charge. The level is the Fermi level at which the lowest forms that were found at the two charges tie, wherever they lie in the cell. It's counted from that edge, so one in the gap is negative. D at the edge is for the Fermi level at the conduction edge, if the proton freely becomes the cell's lowest hydride or, where that was searched, its lowest hydroxyl beside two trapped electrons, which are assumed not to move. It counts H's own three modes in each. A hydride can in fact hop, which may raise it by several decades where the (+1/−1) level is in the gap, while a lower form at −1 would lower it. In, Ga and Zn count as bonded to O within 2.65, 2.35 and 2.5 Å, and to H within 2.45, 2.2 and 2.25. A bond to O is broken or made if it passes that by 0.15 Å on both sides.", "film's_making": "The film is modelled by 8 cubic, periodic and stoichiometric cells of 168 atoms, with no surface and no hydrogen of their own. A learned potential cooled each from a melt, at 10 K/ps from 1,900 to 700 K, at no pressure. r²SCAN relaxed the cells to zero pressure, though a cube keeps a shear stress of about 1 GPa, and aged them: it put a vacancy (neutral, and +2) or a proton at each O, or a hydride beside each metal atom, relaxed, undid that and relaxed again, and kept any form that was over 0.04 eV lower with no O–O or metal–metal bond. A wider search can still find lower ones. A sputtered or ALD film isn't made so, and its structure may differ.", "known_errors": "In six cells of different compositions, r²SCAN's search went on with more starts at every O and about 70% more hops, but within its limits on which minima it pairs. That moved the barrier by at most 0.04 eV (3%), and D at 300 °C by at most 0.4 of a decade. An anneal by a learned potential, of 32 ps at up to 900 K, then led to a deeper site in two, by 0.12 and 0.18 eV (9 and 15% of the barrier, and about a decade in D), or in all six, by up to 0.5, if changes that span the cell count. In 14 cells the lowest site and the two weightiest saddles were converged again in a cell eight times as large, in r²SCAN at the lower cutoff and with no new search. The heights of 27 saddles moved by 0.12 eV (root mean square; 9% of the mean barrier), and by up to 0.3, while 1 didn't converge. None of those cells was of lowered density. Some of a site's depth in a hybrid may be a gain of the film's that r²SCAN lacks. The remaining tests were of single hops in such films. At the full cutoff and with opposite finite differences, 12 hops' r²SCAN prefactors moved by 0.08 of a decade (root mean square; 20%), but the harmonic approximation itself wasn't tested. At the same structures, 31 r²SCAN barriers differed in VASP by 0.05 eV (root mean square; 6%). Against the RPA at the same structures, 36 barriers of defects with H were on average 12% lower in r²SCAN, and 7 to 8% in HSE06 and DD-PBE0, while HISS's scattered by 12%. For 24 of bare vacancies, the root mean square difference was 5% in HSE06 and DD-PBE0, 10% in r²SCAN and 14% in HISS.", "lab_check": "For H⁺ in crystalline In₂O₃, HSE06's diffusivity at 450 °C was 6 times the measured one, within our bar of 30 times, but its activation energy was 44% (0.21 eV) too high, which misses our bar of 25%. In amorphous InGaZnO₄, HSE06's diffusivity (a geometric mean of eight cells) was off from four measured ones by a factor of 12 (from the logarithms' root mean square), within the bar of 30, being about 12 times too low at 100 °C and 19 times too high at 400. Its activation energy was 54% (0.44 eV) over the slope through those four, which misses the bar of 25%, and the other methods' were 46 to 68% over. The search was widened after the first comparison, in which HSE06 had a factor of 14 and 61%. The four are from one study, by way of a later paper's figure, of films rich in H whose ratio we took to be 1:1:1, and don't lie on one line: deuterium's slope up to 200 °C is 0.89 eV, and H's from 300 °C is 1.29. In crystalline ZnO, where we set no bar as measured slopes disagree, HSE06's diffusivity at 300 °C was about 85 times two measured ones, which traps may lower. Models of films' anneals and transistors' drift that were built on like calculations have missed their tests against measurements.", "cell": {"name": "cell 2", "atoms": "In24 Ga24 Zn24 O96", "side_Å": 12.93, "film's_density_g/cm³": 5.84, "defects_per_cm³": "5e+20"}, "search": "433 relaxations and 370 tried hops (10 of them in the last stage) gave 375 minima and 292 saddles that were kept. Of those, 8 sites and 12 tops were converged at 540 eV and kept, which in r²SCAN at 300 °C have 97% of the defect's time and 84% of the resistance. The main ones are given.", "lowest_sites": [{"site": "O 106 (InGaZn)", "hydrogen": [{"nearest_O_Å": 1.016, "next_O_Å": 1.49, "between_those_O_Å": 2.5, "nearest_O's_metals": "Zn at 1.94 Å (4 O), Ga at 1.96 Å (5 O), In at 2.31 Å (6 O)", "Bader_charge_e": 0.63}], "film's_change": {"furthest_move": "O by 1.13 Å", "move_over_0.5_Å": "4 O, 2 Zn and 1 Ga", "bonds_broken": "1 In–O, 1 Ga–O and 1 Zn–O", "bonds_made": "1 In–O, 1 Ga–O and 2 Zn–O"}, "over_the_lowest_eV": {"r²SCAN": 0.0, "HSE06": 0.0, "DD-PBE0": 0.0, "HISS": 0.05, "HSE06, relaxed": 0.0}, "share_of_the_defect's_time_in_r²SCAN": {"100 °C": "5%", "400 °C": "2%"}}, {"site": "O 111 (Ga2Zn)", "hydrogen": [{"nearest_O_Å": 0.97, "next_O_Å": 2.57, "between_those_O_Å": 2.81, "nearest_O's_metals": "Ga at 1.91 Å (5 O), Zn at 2.14 Å (5 O), Zn at 2.18 Å (5 O)", "Bader_charge_e": 0.59}], "film's_change": {"furthest_move": "Ga by 0.98 Å", "move_over_0.5_Å": "1 Ga, 1 Zn and 1 O", "bonds_broken": "1 Ga–O", "bonds_made": "1 In–O, 3 Ga–O and 2 Zn–O"}, "over_the_lowest_eV": {"r²SCAN": 0.05, "HSE06": 0.16, "DD-PBE0": 0.19, "HISS": 0.38, "HSE06, relaxed": 0.11}, "share_of_the_defect's_time_in_r²SCAN": {"100 °C": "70%", "400 °C": "52%"}}, {"site": "O 111 (Ga2Zn)", "hydrogen": [{"nearest_O_Å": 0.97, "next_O_Å": 2.55, "between_those_O_Å": 2.8, "nearest_O's_metals": "Ga at 1.91 Å (5 O), Zn at 2.14 Å (5 O), Zn at 2.17 Å (5 O)", "Bader_charge_e": 0.59}], "film's_change": {"furthest_move": "Ga by 0.97 Å", "move_over_0.5_Å": "1 Ga and 1 O", "bonds_broken": "1 Ga–O", "bonds_made": "1 In–O, 1 Ga–O and 1 Zn–O"}, "over_the_lowest_eV": {"r²SCAN": 0.08, "HSE06": 0.16, "DD-PBE0": 0.18, "HISS": 0.31, "HSE06, relaxed": 0.1}, "share_of_the_defect's_time_in_r²SCAN": {"100 °C": "19%", "400 °C": "28%"}}, {"site": "O 130 (In3Zn)", "hydrogen": [{"nearest_O_Å": 0.985, "next_O_Å": 1.81, "between_those_O_Å": 2.76, "nearest_O's_metals": "Zn at 1.93 Å (4 O), In at 2.08 Å (6 O)", "Bader_charge_e": 0.63}], "film's_change": {"furthest_move": "Zn by 2.13 Å", "move_over_0.5_Å": "1 Zn, 1 In and 2 O", "bonds_broken": "1 In–O and 4 Zn–O", "bonds_made": "1 In–O and 2 Zn–O"}, "over_the_lowest_eV": {"r²SCAN": 0.17, "HSE06": 0.1, "DD-PBE0": 0.08, "HISS": 0.0, "HSE06, relaxed": 0.09}, "share_of_the_defect's_time_in_r²SCAN": {"100 °C": "0%", "400 °C": "0%"}, "notes": ["This site came from another search of the cell, and was added once this one had ended. No hop from it or form at −1 about it was tried here, so the long-range barrier and D hold only once it's in equilibrium with the other sites. The lowest way out of it that a search at a single site found was 0.67 eV high in r²SCAN."]}], "lowest_way_across_in_r²SCAN": {"steps": 14, "sites": "O 139 (InGaZn2), O 127 (In3), O 164 (InGaZn), O 109 (Zn4), O 101 (InGaZn), O 82 (InGaZn), O 139 (InGaZn2)"}, "limiting_steps": [{"step": "the proton turns on its O", "top": "a saddle", "sites": ["InGaZn2"], "H_moves_Å": 2.3, "film's_change": {"furthest_move": "O by 0.87 Å", "move_over_0.5_Å": "1 O", "bonds_made": "1 In–O"}, "hydrogen": [{"nearest_O_Å": 0.972, "next_O_Å": 2.35, "between_those_O_Å": 3.03, "nearest_O's_metals": "Ga at 1.87 Å (4 O), Zn at 1.96 Å (4 O)", "Bader_charge_e": 0.59}], "atoms_within_3.5_Å_of_the_moving_H_xyz": "H 0.00 0.00 0.00; O -0.22 0.02 0.95; Zn 0.71 -1.68 1.22; Ga -1.13 1.65 0.93; O 2.06 0.56 -0.97; O -1.25 1.86 -0.92; O 0.75 -2.26 -0.64; Zn -0.56 0.86 -2.43; Zn 1.93 -1.21 -1.88; O 0.37 -0.75 -3.01; O -2.30 -1.62 -1.57; Zn -0.61 -2.46 -2.14; Ga 3.29 0.67 0.35; O -0.10 2.77 1.96", "imaginary_wavenumber_cm⁻¹": 357, "over_the_lowest_site_eV": {"r²SCAN": 1.17, "HSE06": 1.17, "DD-PBE0": 1.18, "HISS": 1.29, "HSE06, relaxed": 1.16}, "prefactor_from_r²SCAN's_lowest_site_THz": {"100 °C": 120.0, "200 °C": 120.0, "300 °C": 120.0, "400 °C": 130.0}, "share_of_the_network's_resistance_in_r²SCAN": {"100 °C": "56%", "400 °C": "42%"}, "sets_the_barrier_in": ["r²SCAN", "HSE06", "DD-PBE0", "HISS", "HSE06, relaxed"]}, {"step": "the proton turns on its O", "top": "a saddle", "sites": ["In3Zn"], "H_moves_Å": 1.75, "film's_change": {"furthest_move": "Zn by 1.09 Å", "move_over_0.5_Å": "1 Zn, 1 O and 1 In", "bonds_broken": "1 In–O and 1 Zn–O", "bonds_made": "1 In–O and 1 Zn–O"}, "hydrogen": [{"nearest_O_Å": 0.975, "next_O_Å": 1.88, "between_those_O_Å": 2.69, "nearest_O's_metals": "Zn at 1.98 Å (4 O), In at 2.15 Å (6 O), In at 2.47 Å (6 O)", "Bader_charge_e": 0.57}], "atoms_within_3.5_Å_of_the_moving_H_xyz": "H 0.00 0.00 0.00; O 0.56 -0.49 0.63; O -1.20 1.44 -0.03; In 0.90 1.96 0.60; In -0.78 -2.15 0.36; O 1.52 1.24 -1.25; O -0.97 -1.20 -1.77; Zn 0.26 0.37 -2.34; Zn 2.30 -1.25 0.07; Ga -2.73 0.41 0.57; O -2.15 -0.98 1.58; O 1.61 1.31 2.60; O 1.30 -3.05 0.51", "imaginary_wavenumber_cm⁻¹": 59, "over_the_lowest_site_eV": {"r²SCAN": 1.14, "HSE06": 1.14, "DD-PBE0": 1.14, "HISS": 1.22, "HSE06, relaxed": 1.14}, "prefactor_from_r²SCAN's_lowest_site_THz": {"100 °C": 17.0, "200 °C": 18.0, "300 °C": 20.0, "400 °C": 21.0}, "share_of_the_network's_resistance_in_r²SCAN": {"100 °C": "18%", "400 °C": "12%"}}, {"step": "the proton moves to another O", "top": "a saddle", "sites": ["GaZn2", "InGaZn2"], "H_moves_Å": 0.84, "film's_change": {"furthest_move": "O by 0.81 Å", "move_over_0.5_Å": "1 O", "bonds_broken": "1 In–O and 1 Zn–O"}, "hydrogen": [{"nearest_O_Å": 1.155, "next_O_Å": 1.33, "between_those_O_Å": 2.47, "nearest_O's_metals": "Ga at 1.90 Å (4 O), Zn at 1.99 Å (4 O), Zn at 2.14 Å (4 O)", "Bader_charge_e": 0.62}], "atoms_within_3.5_Å_of_the_moving_H_xyz": "H 0.00 0.00 0.00; O 0.87 0.07 -0.76; O -0.85 -0.22 0.99; Ga 2.35 0.20 0.42; Zn -0.59 -2.11 1.10; Ga -2.21 1.02 0.79; Zn 0.75 -1.76 -1.86; Zn 0.97 1.28 -2.33; O 1.81 0.47 2.13; O -2.40 1.31 -1.03; O -0.42 -2.84 -0.69; Zn 0.08 1.16 2.72; Zn -1.72 0.30 -2.52; O -1.31 2.24 1.85; O -0.73 -1.29 -3.04; O 3.05 -1.51 0.30", "imaginary_wavenumber_cm⁻¹": 568, "over_the_lowest_site_eV": {"r²SCAN": 1.26, "HSE06": 1.22, "DD-PBE0": 1.24, "HISS": 1.38, "HSE06, relaxed": 1.21}, "prefactor_from_r²SCAN's_lowest_site_THz": {"100 °C": 860.0, "200 °C": 430.0, "300 °C": 280.0, "400 °C": 210.0}, "share_of_the_network's_resistance_in_r²SCAN": {"100 °C": "8%", "400 °C": "4%"}}], "long-range_barrier_eV": {"r²SCAN": 1.17, "HSE06": 1.17, "DD-PBE0": 1.18, "HISS": 1.29, "HSE06, relaxed": 1.16}, "its_range_across_methods": {"eV": 0.13, "percent_of_their_mean": 11}, "that_barrier_plus_the_lowest_site's_formation_energy_eV": {"r²SCAN": 0.01, "HSE06": 0.26, "DD-PBE0": 0.67, "HISS": 0.7, "HSE06, relaxed": 0.3}, "level_(+1/−1)_between_the_lowest_forms,_with_H⁻_alone_at_−1,_from_the_conduction_edge_eV": {"r²SCAN": 0.96, "HSE06": 0.79, "DD-PBE0": 0.39, "HISS": 0.47, "HSE06, relaxed": 0.76}, "that_level_with_the_lower_of_H⁻_and_a_hydroxyl_beside_two_trapped_electrons_eV": {"r²SCAN": 0.9, "HSE06": 0.7, "DD-PBE0": 0.31, "HISS": 0.42, "HSE06, relaxed": 0.66}, "methods_agree_on_that_one's_sign": true, "note_on_it": "In r²SCAN it rests on a shallow trap, whose electrons the band may take in a larger cell.", "diffusivity": {"100 °C": {"log10_of_D_in_cm²/s": {"r²SCAN": -17.1, "HSE06": -16.2, "DD-PBE0": -16.3, "HISS": -17.3, "HSE06, relaxed": -16.4}, "range_in_decades": 1.2, "log10_of_D_at_the_edge": "the same", "proton's_over_deuteron's_in_r²SCAN": 1.6}, "200 °C": {"log10_of_D_in_cm²/s": {"r²SCAN": -13.9, "HSE06": -13.2, "DD-PBE0": -13.2, "HISS": -13.9, "HSE06, relaxed": -13.4}, "range_in_decades": 0.8, "log10_of_D_at_the_edge": "the same", "proton's_over_deuteron's_in_r²SCAN": 1.5}, "300 °C": {"log10_of_D_in_cm²/s": {"r²SCAN": -11.8, "HSE06": -11.3, "DD-PBE0": -11.3, "HISS": -11.8, "HSE06, relaxed": -11.5}, "range_in_decades": 0.6, "log10_of_D_at_the_edge": "the same", "proton's_over_deuteron's_in_r²SCAN": 1.5}, "400 °C": {"log10_of_D_in_cm²/s": {"r²SCAN": -10.4, "HSE06": -9.9, "DD-PBE0": -10.0, "HISS": -10.3, "HSE06, relaxed": -10.1}, "range_in_decades": 0.5, "log10_of_D_at_the_edge": "the same", "proton's_over_deuteron's_in_r²SCAN": 1.5}}, "Arrhenius_fit_of_D": {"activation_energy_eV": {"r²SCAN": 1.11, "HSE06": 1.04, "DD-PBE0": 1.05, "HISS": 1.17, "HSE06, relaxed": 1.05}, "log10_of_D0_in_cm²/s": {"r²SCAN": -2.1, "HSE06": -2.1, "DD-PBE0": -2.1, "HISS": -1.5, "HSE06, relaxed": -2.3}}, "notes": ["The defect was undone at 62 minima of charge +1, and the film gained under 0.05 eV at each, in r²SCAN."], "run_times": ["rough r²SCAN relaxations of a search, in our DFT code, 20 runs (168 atoms): 34 to 115 s each on 4 vCPUs (AMD EPYC).", "rough r²SCAN searches for saddles, from guesses or nudged elastic bands, with their descents, in our DFT code, 28 runs (169 atoms): 764 to 1,981 s each on 4 vCPUs (AMD EPYC).", "rough r²SCAN searches for saddles, from guesses or nudged elastic bands, with their descents, in our DFT code, 80 runs (169 atoms): 27 to 136 s each on one H200.", "rough r²SCAN searches for saddles, from guesses or nudged elastic bands, with their descents, in our DFT code, 12 runs (169 atoms): 32 to 122 s each on one H100.", "rough r²SCAN relaxations of a search, in our DFT code, 39 runs (168 atoms): 7 to 16 s each on one H200.", "rough r²SCAN relaxations of a search, in our DFT code, 7 runs (168 atoms): 11 to 16 s each on one H100.", "rough r²SCAN searches for saddles, from guesses or nudged elastic bands, with their descents, in our DFT code, 10 runs (169 atoms): 114 to 438 s each on 8 vCPUs (AMD EPYC, Intel Xeon).", "rough r²SCAN relaxations of a search, in our DFT code, 2 runs (168 atoms): 53 to 102 s each on 8 vCPUs (AMD EPYC, Intel Xeon).", "r²SCAN relaxation and single point, in our DFT code, 4 runs (168 to 169 atoms): 17 to 19 s each on one H100.", "single points in HSE06, DD-PBE0, HISS, with the search for lower states, in our DFT code, 9 runs (168 to 169 atoms): 42 to 54 s each on one H100.", "HSE06 relaxation and single point, in our DFT code, 7 runs (169 atoms): 20 to 25 s each on one H200.", "the whole cell's rough r²SCAN force constants, by finite differences, in our DFT code, 13 runs (169 atoms): 120 to 172 s each on one H200.", "r²SCAN relaxation and single point, in our DFT code, 5 runs (169 atoms): 14 to 18 s each on one H200.", "single points in HSE06, DD-PBE0, HISS, with the search for lower states, in our DFT code, 12 runs (169 atoms): 37 to 53 s each on one H200.", "the whole cell's rough r²SCAN force constants, by finite differences, in our DFT code, 7 runs (169 atoms): 130 to 166 s each on one H100.", "r²SCAN saddle search and single point, in our DFT code, 7 runs (169 atoms): 14 to 25 s each on one H200.", "HSE06 saddle search and single point, in our DFT code, 5 runs (169 atoms): 27 to 34 s each on one H200.", "r²SCAN saddle search and single point, in our DFT code, 2 runs (169 atoms): 17 s each on one H100.", "HSE06 saddle search and single point, in our DFT code, 7 runs (169 atoms): 33 to 66 s each on one H100.", "the molecule H₂ in each method, in our DFT code (2 atoms): 114 s on 8 vCPUs (AMD EPYC).", "r²SCAN saddle search and single point, in our DFT code, 3 runs (169 atoms): 333 to 340 s each on 8 vCPUs (Intel Xeon).", "HSE06 relaxation and single point, in our DFT code (169 atoms): 33 s on one H100."]}